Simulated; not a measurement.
{"material": "amorphous SiO₂/largely crystalline HfO₂ with an oxide layer of 50% Dy and 50% Mg", "family": "dipole layers between amorphous silica and largely crystalline hafnia", "design": {"dopant": "Mg", "codopant": "Dy", "share": 50}, "added_cations_1e14_per_cm2": {"Dy": 3.63, "Mg": 3.63}, "method": "Learned potentials made this structure. NEP89 quenched the two films, and PET-MAD relaxed them, and then, with every mass set to 25 u, melted the middle of the stack at 5000 K, held it at 3200 K for 4.5 ps, cooled it to 1400 K in 9 ps and then to 100 K, and relaxed it. r²SCAN in our DFT code at 500 eV (PAW, Γ point, dipole correction) then relaxed it for up to 12 steps, towards 0.12 eV/Å. Atoms tagged 0 stayed where the potentials put them, and those tagged 2 moved as one body. The undoped stacks' and crystalline oxides' values were calculated beforehand in our DFT code, with the same PAW files. A threshold shift is the vacuum step of a blank, which is the same stack with a layer of HfO₂, less this stack's. The learned potential is poor for open 4f shells, so it melted Y in place of Dy, and only the DFT relaxation tells the two apart. There Dy is trivalent, with its 4f electrons held in the core, so their levels are left out of the gap.", "check_against_measurements": "This method missed its check: for six elements, differences between mean shifts were 0.32 V off, where 0.25 was allowed and predicting no change gives 0.44. That supports a large change's direction, and not its size. The other quantities are unchecked. Measured with Dy alone, in other stacks: about −0.25 V from a 1 nm cap, of which an unknown share reached the interface (Van Elshocht et al., Journal of Vacuum Science and Technology B 27, 209, 2009).", "limits": "There is no silicon channel, gate metal or fixed charge, and the layer was put at the interface by hand. The potentials have no explicit long-range electrostatics. PET-MAD's energies favour large dipoles more than r²SCAN's do, so it probably exaggerates differences between layers. The slab's free faces can set its gap. The melt's height is fixed by an assumed volume for each oxide, which the added thickness mostly repeats.", "note": "This is one small glass. Its step scatters from glass to glass by 0.6 to 1.2 V, depending on the layer, so only the mean of many is a prediction. A state's shares are as our DFT code divides it among the atoms, and another division would give other shares.", "caution": "Some of these results are doubtful; see the notes after them.", "zero_of_the_shifts": "The blank only adds HfO₂ to HfO₂, which should shift nothing, yet its vacuum step lies 0.26 ± 0.05 V from that of the stack with no layer, for an unknown cause. So the zero of these shifts is unsure by about that much, and those from the blank were mostly more negative than the measured ones.", "threshold_shift_of_all_cells_V": {"mean": -0.388, "standard_error": 0.078, "cells": 128, "mean_from_the_stack_with_no_layer": -0.124}, "r2SCAN": {"vacuum_step_hafnia_less_silica_eV": -0.197, "slab_gap_eV": 4.025, "highest_filled_state_shares": {"Si": 0.0, "O": 0.95, "Hf": 0.04, "Dy": 0.0, "Mg": 0.0}, "lowest_empty_state_shares": {"Si": 0.17, "O": 0.67, "Hf": 0.05, "Dy": 0.07, "Mg": 0.05}, "threshold_shift_V": -0.654, "largest_force_left_eV_per_angstrom": 0.119, "dopants": {"Dy": {"effective_coordination_number": 4.75, "oxygen_bond_angstrom": 2.227, "share_of_its_oxygens_on_Si": 0.61, "share_of_its_oxygens_on_Hf": 0.44}, "Mg": {"effective_coordination_number": 3.82, "oxygen_bond_angstrom": 1.972, "share_of_its_oxygens_on_Si": 0.6, "share_of_its_oxygens_on_Hf": 0.47}}, "Si_O_Si_bridges": 39, "oxygens_on_one_Si": 17, "O_O_bonds": 0}, "structure_from_the_learned_potentials": {"cell_angstrom": [10.5, 10.5, 29.0], "elements": "Si O Si O O O O O O Si O O O O Si Si O Si O Si O O O O Si O Si Si O O Si O O Si Si Si O O O Si O Si O O O Si Si Si Si O O O O O O O O O O O Si Si O O Si O O Si O O O O O O O Hf Hf O O Hf O O O Hf O O Hf O Hf O O Hf O Hf O O Hf Hf O O Hf O O Hf O O O O Hf Hf Hf O O O O O Hf O Hf O O O O O O O O Hf Hf O O O Hf Hf Hf O O O O O O Hf Hf O Dy Dy O O Mg Dy O Mg O O O Mg Dy Mg O O O O", "tags": "000101000011010100011110011110011111011001010010000110010001110111100011112121111121212121212111112212112121222211122122222112111221221212221222111111111111111111", "positions_angstrom": [[9.522, 5.212, 6.553], [1.116, 10.161, 7.764], [8.882, 2.516, 6.547], [5.95, 0.333, 13.452], [2.77, 6.05, 5.721], [7.342, 8.706, 14.385], [8.828, 3.955, 5.77], [6.67, 3.954, 9.119], [2.35, 8.626, 5.839], [1.227, 9.735, 6.174], [0.94, 0.044, 11.704], [9.187, 6.829, 10.487], [7.623, 1.512, 6.28], [4.529, 8.304, 10.206], [9.323, 7.994, 6.493], [3.509, 4.51, 9.254], [2.025, 3.406, 5.458], [4.542, 7.228, 9.004], [2.175, 1.933, 7.509], [10.375, 1.461, 14.822], [8.443, 1.195, 10.624], [0.138, 1.192, 9.261], [4.176, 4.754, 12.384], [5.944, 7.46, 8.185], [6.15, 8.318, 6.805], [5.255, 8.232, 12.825], [0.287, 9.123, 11.457], [10.003, 7.841, 9.58], [9.513, 1.772, 16.16], [8.635, 5.38, 7.921], [1.447, 2.0, 6.052], [6.85, 5.921, 11.311], [3.313, 9.753, 12.038], [7.818, 4.696, 13.99], [8.374, 5.622, 11.256], [2.798, 5.418, 11.833], [1.71, 0.561, 5.331], [4.225, 3.116, 9.538], [4.19, 5.621, 15.994], [3.375, 7.465, 6.289], [9.518, 6.581, 5.711], [5.873, 9.314, 14.053], [7.717, 8.217, 6.385], [4.542, 5.727, 9.518], [3.365, 7.484, 7.915], [2.111, 4.739, 6.435], [2.491, 0.538, 11.473], [8.258, 4.146, 8.896], [6.875, 0.624, 7.446], [3.033, 4.495, 7.73], [9.944, 7.774, 7.999], [5.983, 2.202, 11.135], [0.246, 2.906, 14.139], [5.924, 9.937, 6.898], [8.842, 2.826, 8.144], [9.537, 9.397, 10.191], [4.935, 7.755, 5.834], [0.576, 4.932, 6.933], [10.242, 9.147, 5.805], [2.692, 0.624, 9.842], [9.179, 0.466, 9.46], [5.782, 2.655, 9.603], [5.98, 1.523, 8.438], [0.939, 8.053, 10.368], [4.028, 8.367, 11.735], [8.873, 4.332, 10.382], [8.944, 5.379, 12.835], [1.67, 0.915, 8.662], [10.326, 1.927, 6.175], [8.086, 10.448, 8.291], [2.365, 4.855, 10.356], [3.132, 7.035, 11.949], [4.841, 1.197, 19.977], [9.156, 8.629, 18.833], [1.409, 4.654, 23.664], [1.676, 4.119, 14.639], [8.414, 6.099, 22.134], [6.478, 9.33, 19.27], [2.615, 6.706, 17.808], [10.097, 7.083, 19.563], [1.222, 0.613, 15.025], [3.784, 8.9, 18.107], [6.658, 2.263, 21.658], [0.042, 10.091, 19.035], [1.403, 2.21, 23.602], [0.922, 5.978, 15.068], [3.158, 3.506, 23.241], [1.47, 0.809, 19.904], [6.659, 3.513, 23.245], [9.634, 7.895, 15.508], [4.912, 9.904, 23.661], [3.049, 2.132, 19.391], [10.156, 7.506, 21.643], [1.698, 4.838, 18.366], [2.536, 8.225, 15.625], [1.487, 6.136, 20.05], [0.858, 7.482, 16.404], [3.008, 7.744, 19.52], [6.662, 10.233, 21.848], [8.415, 9.911, 23.659], [6.736, 0.728, 19.323], [3.162, 4.977, 21.849], [4.925, 9.102, 15.349], [6.62, 7.436, 19.407], [10.159, 10.232, 21.837], [7.039, 1.288, 17.554], [3.157, 2.256, 21.653], [2.907, 1.86, 12.196], [4.912, 0.847, 22.139], [10.162, 8.76, 23.227], [1.41, 0.844, 22.126], [10.151, 2.26, 21.647], [6.254, 7.156, 17.414], [8.514, 4.668, 15.45], [8.287, 6.317, 19.994], [8.41, 2.218, 23.61], [4.912, 6.095, 22.137], [1.842, 3.97, 16.6], [3.164, 8.758, 23.231], [6.672, 7.511, 21.652], [3.166, 7.504, 21.648], [3.164, 10.229, 21.84], [4.906, 4.656, 23.669], [3.408, 1.672, 17.475], [8.746, 0.878, 19.902], [1.412, 7.463, 23.596], [3.602, 4.018, 18.649], [4.213, 7.497, 16.574], [8.007, 2.932, 16.872], [8.422, 7.467, 23.609], [6.661, 4.984, 21.855], [6.718, 5.88, 14.177], [8.41, 0.851, 22.132], [1.411, 6.09, 22.13], [4.188, 3.697, 16.634], [4.905, 2.213, 23.614], [1.206, 3.276, 19.416], [4.917, 7.464, 23.607], [8.412, 4.661, 23.666], [10.161, 4.978, 21.845], [4.828, 6.724, 19.934], [6.667, 8.761, 23.237], [10.158, 3.507, 23.237], [1.413, 9.904, 23.652], [4.699, 2.655, 12.961], [2.706, 10.371, 16.357], [8.715, 3.573, 18.494], [6.094, 3.545, 16.508], [9.844, 2.746, 19.777], [7.719, 6.896, 15.854], [10.254, 8.366, 12.746], [9.218, 9.262, 14.232], [1.53, 5.161, 12.771], [9.325, 0.642, 13.81], [7.16, 3.333, 13.448], [5.575, 6.163, 12.666], [7.698, 1.43, 12.534], [0.121, 6.464, 13.367], [0.057, 6.177, 17.818], [1.141, 8.611, 19.773], [0.84, 9.572, 17.313], [3.516, 3.169, 14.74]]}, "structure_after_r2SCAN": {"cell_angstrom": [10.5, 10.5, 29.0], "elements": "Si O Si O O O O O O Si O O O O Si Si O Si O Si O O O O Si O Si Si O O Si O O Si Si Si O O O Si O Si O O O Si Si Si Si O O O O O O O O O O O Si Si O O Si O O Si O O O O O O O Hf Hf O O Hf O O O Hf O O Hf O Hf O O Hf O Hf O O Hf Hf O O Hf O O Hf O O O O Hf Hf Hf O O O O O Hf O Hf O O O O O O O O Hf Hf O O O Hf Hf Hf O O O O O O Hf Hf O Dy Dy O O Mg Dy O Mg O O O Mg Dy Mg O O O O", "tags": "000101000011010100011110011110011111011001010010000110010001110111100011112121111121212121212111112212112121222211122122222112111221221212221222111111111111111111", "positions_angstrom": [[9.522, 5.212, 6.553], [1.116, 10.161, 7.764], [8.882, 2.516, 6.547], [5.818, 0.42, 13.458], [2.77, 6.05, 5.721], [7.212, 8.798, 14.39], [8.828, 3.955, 5.77], [6.67, 3.954, 9.119], [2.35, 8.626, 5.839], [1.227, 9.735, 6.174], [0.88, 0.15, 11.692], [9.241, 6.844, 10.493], [7.623, 1.512, 6.28], [4.505, 8.341, 10.172], [9.323, 7.994, 6.493], [3.493, 4.519, 9.261], [2.025, 3.406, 5.458], [4.542, 7.228, 9.004], [2.175, 1.933, 7.509], [10.169, 1.578, 14.816], [8.414, 1.244, 10.609], [0.126, 1.197, 9.236], [4.145, 4.778, 12.365], [5.944, 7.46, 8.185], [6.15, 8.318, 6.805], [5.213, 8.322, 12.773], [0.251, 9.216, 11.46], [10.014, 7.888, 9.588], [9.268, 1.867, 16.132], [8.635, 5.38, 7.921], [1.447, 2.0, 6.052], [6.841, 6.013, 11.244], [3.203, 9.751, 12.005], [7.73, 4.776, 13.99], [8.358, 5.669, 11.243], [2.759, 5.44, 11.833], [1.71, 0.561, 5.331], [4.207, 3.121, 9.495], [3.976, 5.686, 16.034], [3.375, 7.465, 6.289], [9.518, 6.581, 5.711], [5.746, 9.392, 14.046], [7.717, 8.217, 6.385], [4.534, 5.732, 9.523], [3.365, 7.484, 7.915], [2.111, 4.739, 6.435], [2.452, 0.591, 11.482], [8.258, 4.146, 8.896], [6.875, 0.624, 7.446], [3.033, 4.495, 7.73], [9.944, 7.774, 7.999], [5.913, 2.233, 11.14], [0.002, 3.02, 14.109], [5.924, 9.937, 6.898], [8.842, 2.826, 8.144], [9.502, 9.434, 10.187], [4.935, 7.755, 5.834], [0.576, 4.932, 6.933], [10.242, 9.147, 5.805], [2.681, 0.663, 9.853], [9.157, 0.5, 9.463], [5.759, 2.664, 9.602], [5.98, 1.523, 8.438], [0.942, 8.158, 10.371], [3.983, 8.409, 11.697], [8.858, 4.365, 10.383], [8.876, 5.436, 12.837], [1.67, 0.915, 8.662], [10.326, 1.927, 6.175], [8.086, 10.448, 8.291], [2.34, 4.864, 10.35], [3.135, 7.048, 11.903], [4.563, 1.273, 19.966], [8.901, 8.701, 18.776], [1.13, 4.734, 23.647], [1.473, 4.185, 14.641], [8.135, 6.179, 22.117], [6.22, 9.408, 19.264], [2.372, 6.787, 17.78], [9.831, 7.166, 19.543], [1.037, 0.778, 15.045], [3.534, 8.975, 18.098], [6.378, 2.343, 21.641], [-0.221, 10.161, 18.992], [1.123, 2.291, 23.584], [0.779, 6.057, 15.06], [2.878, 3.586, 23.223], [1.183, 0.902, 19.863], [6.38, 3.593, 23.227], [9.48, 7.947, 15.471], [4.633, 9.985, 23.643], [2.784, 2.214, 19.39], [9.877, 7.586, 21.626], [1.445, 4.91, 18.355], [2.345, 8.316, 15.61], [1.229, 6.22, 20.025], [0.686, 7.55, 16.411], [2.742, 7.816, 19.509], [6.383, 10.313, 21.83], [8.136, 9.991, 23.641], [6.469, 0.804, 19.322], [2.883, 5.057, 21.831], [4.757, 9.134, 15.294], [6.356, 7.514, 19.396], [9.879, 10.312, 21.82], [6.775, 1.334, 17.54], [2.878, 2.336, 21.636], [2.908, 1.885, 12.223], [4.633, 0.928, 22.121], [9.883, 8.84, 23.209], [1.13, 0.925, 22.109], [9.872, 2.34, 21.63], [6.041, 7.254, 17.384], [8.339, 4.754, 15.483], [8.02, 6.405, 19.972], [8.131, 2.298, 23.593], [4.633, 6.176, 22.12], [1.619, 4.026, 16.587], [2.884, 8.838, 23.214], [6.393, 7.591, 21.635], [2.886, 7.585, 21.631], [2.885, 10.309, 21.823], [4.627, 4.737, 23.651], [3.177, 1.755, 17.475], [8.482, 0.935, 19.88], [1.132, 7.543, 23.579], [3.34, 4.098, 18.648], [4.014, 7.574, 16.576], [7.737, 2.972, 16.855], [8.142, 7.547, 23.592], [6.382, 5.064, 21.838], [6.63, 5.967, 14.12], [8.131, 0.932, 22.115], [1.132, 6.171, 22.113], [3.946, 3.755, 16.632], [4.626, 2.294, 23.597], [0.919, 3.366, 19.392], [4.638, 7.544, 23.59], [8.132, 4.742, 23.648], [9.882, 5.058, 21.827], [4.558, 6.805, 19.903], [6.388, 8.841, 23.219], [9.878, 3.587, 23.219], [1.134, 9.985, 23.634], [4.651, 2.723, 13.074], [2.488, 10.453, 16.363], [8.386, 3.611, 18.497], [5.839, 3.546, 16.355], [9.568, 2.794, 19.753], [7.551, 6.995, 15.849], [10.196, 8.465, 12.742], [9.092, 9.333, 14.226], [1.476, 5.246, 12.76], [9.183, 0.706, 13.794], [7.092, 3.41, 13.418], [5.53, 6.232, 12.586], [7.583, 1.489, 12.51], [0.04, 6.568, 13.356], [-0.191, 6.256, 17.799], [0.87, 8.693, 19.74], [0.616, 9.66, 17.276], [3.309, 3.258, 14.715]]}, "notes_on_the_results": {"known_limit": "Where our DFT code holds a lanthanide's 4f shell in the core, it uses pslibrary's PAW files with an added f projector. That projector was set by agreement with VASP, so a repeat in VASP isn't wholly independent. "}, "run_times": ["melt and quench of 2 cells with the learned potential PET-MAD, 64 runs (162 atoms): 2,444 to 7,464 s each on 4 vCPUs (AMD EPYC, Intel Xeon).", "r²SCAN relaxation in our DFT code, 128 runs (162 atoms): 111 to 1,557 s each on 16 vCPUs (AMD EPYC, Intel Xeon).", "HSE06 single point in our DFT code, 4 runs (162 atoms): 434 to 1,188 s each on 16 vCPUs (AMD EPYC, Intel Xeon)."]}